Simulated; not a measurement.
{"formula": "ScTi4Te8", "space_group": "R-3m", "property": "orbital make-up of the electronic states", "method": {"name": "r²SCAN+rVV10, with Löwdin's projections of the states", "program": "our DFT code", "known_error": "In our tests on 61 crystals, our DFT code and VASP agreed within 0.05 eV on a centre and 1 point on a share nine times in ten, but another choice of orbitals often changes a share by 10 to 60% of itself, and typically moves a centre by 0.1 eV, or by 0.3 for an early metal's d and 0.7 for a metal's p."}, "notes": ["Our DFT code projects the states on free atoms' orbitals, made orthogonal by Löwdin's method, and our own script averages over energy, so counts and shares are approximate.", "A shell's centre is the mean energy of the middle 80% of its filled states, over all its element's atoms, and its marks are the means around their 10% and 90% points. Its count includes its share of the bonds, so a formally empty shell has one too.", "Energies are from the Fermi level, and states are counted down to −17 eV. A shell may have gaps between its marks, so its centre is a mean and needn't be a level. Weight in a distant band can pull a mark far out, and the centre too.", "Densities of states are of both spins, and are converged to about 5%, except beside narrow peaks and in dips. Those at the Fermi level are averaged over about 0.1 eV, so beside a steep edge they take in its tail.", "The rest of the states lies in shells that aren't named, such as most elements' outer s, or in no orbital, as between the atoms. Most metals' empty p shells aren't projected on, so their neighbours' counts and shares take in part of that weight.", "The d shell of Sc is wide enough to take in part of the neighbours' states, so its weight in the filled states and at the Fermi level can be too high.", "These states are calculated without spin–orbit coupling, which would split Te 5p.", "The remaining notes are on the crystal's structure and ground state.", "r²SCAN+rVV10 can give a metal moments that are too large, or that the real one lacks, and can choose the wrong order."], "values": {"filled_shells": {"Sc 3d": {"electrons_per_atom": 1.8, "centre_eV": -3.14, "lower_mark_eV": null, "upper_mark_eV": -0.9}, "Ti 3d": {"electrons_per_atom": 2.8, "centre_eV": -2.23, "lower_mark_eV": -5.5, "upper_mark_eV": -0.2}, "Te 5s": {"electrons_per_atom": 1.8, "centre_eV": -11.5, "lower_mark_eV": -12.3, "upper_mark_eV": -9.5}, "Te 5p": {"electrons_per_atom": 4.5, "centre_eV": -3.12, "lower_mark_eV": -4.8, "upper_mark_eV": -1.5}}, "states_at_the_fermi_level_per_eV_per_atom": 0.42, "mean_states_per_eV_per_atom_in_ranges_from_the_fermi_level": {"−1.5 to 0 eV": 0.37, "−0.3 to 0 eV": 0.49, "0 to 0.3 eV": 0.35, "0 to 1.5 eV": 1.07}, "shares_at_the_fermi_level_percent": {"Ti 3d": 80, "Te 5p": 13, "Sc 3d": 3, "Te 5s": 1, "the rest": 3}, "states_at_the_fermi_level_per_eV_per_atom_of_its_element": {"Sc 3d": 0.19, "Ti 3d": 1.1, "Te 5s": 0.005, "Te 5p": 0.088}}, "structure": {"cell": {"a": 7.782, "c": 20.295}, "sites": [["Sc", "3a", 0, 0, 0], ["Ti", "3b", 0, 0, 0.5], ["Ti", "9d", 0.5, 0, 0.5], ["Te", "6c", 0, 0, 0.2478], ["Te", "18h", 0.1637, 0.8363, 0.5825]], "relaxed_in": "r²SCAN+rVV10", "starting_structure": "a calculated one from the Alexandria database"}, "ground_state": {"method": "r²SCAN+rVV10", "program": "our DFT code", "energy_above_hull_meV_per_atom": 49, "magnetic_order": "antiferromagnetic"}, "notes_on_the_results": {"notes": ["Part of Sc 3d lies far down, among the s bands, which pull its lower mark down to −7.8 eV, so that isn't given as a value.", "Within 1.5 eV of the Fermi level the density of states, per eV and atom and averaged over about 0.1 eV, is highest (1.80) at +1.35 eV. Within 1.5 eV of the Fermi level it is lowest (0.27) at −0.80 eV."]}, "run_times": {"this_property": ["Our DFT code, r²SCAN+rVV10 single point with density of states (26 atoms, 6×6×6 k-mesh, 10×10×10 k-mesh for the density of states, spin-polarised): 4.5 min on 16 vCPUs (Intel Xeon)."]}}